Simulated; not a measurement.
{"material": "amorphous Sb₂₇Sn₈Se₆₅", "nominal_atomic_percent": {"Sb": 27.0, "Se": 65.0, "Sn": 8.0}, "how_its_cells_were_made": "A learned potential (a NEP) cooled 6 melts of about 100 atoms (starting temperature 1200 K) at 0.7 K/ps, under 0.3 GPa, and another, PET-MAD, annealed them. VASP, in r²SCAN+rVV10 without spin, then relaxed each glass's atoms and volume at 0 K. The melts were cooled under a load, which was chosen to bring six trial glasses near their measured densities. So fast a quench leaves more disorder than a real glass has, and the composition may really crystallise or unmix.", "cell": "Number 2 of 6. One cell's values scatter about the glass's.", "atoms_in_the_cell": {"Sb": 28, "Se": 67, "Sn": 8}, "structure": {"method": "A learned potential's quench, last relaxed in r²SCAN+rVV10 by our DFT code.", "cubic_cell_side_angstrom": 14.588, "positions_angstrom": {"Sb": [[9.95, 2.96, 1.67], [2.14, 5.82, 1.82], [2.61, 0.72, 13.14], [8.44, 13.02, 9.4], [5.39, 2.07, 1.17], [14.15, 6.0, 11.95], [8.76, 8.84, 8.14], [12.32, 0.53, 4.94], [1.41, 9.13, 13.89], [13.78, 6.54, 4.5], [2.68, 3.54, 9.27], [10.01, 4.29, 12.78], [0.77, 2.42, 6.26], [4.52, 4.32, 4.59], [13.8, 12.73, 13.13], [9.92, 5.81, 6.29], [8.64, 6.79, 2.41], [7.67, 11.0, 12.8], [12.62, 7.64, 8.11], [6.2, 10.09, 4.69], [0.34, 0.06, 9.67], [5.1, 12.44, 7.83], [4.93, 3.6, 12.15], [9.18, 12.84, 4.38], [5.63, 5.91, 8.17], [12.8, 12.32, 2.21], [1.36, 10.76, 9.97], [9.28, 1.6, 7.7]], "Se": [[0.66, 2.01, 11.41], [12.21, 14.1, 11.53], [14.31, 8.37, 6.25], [1.36, 10.36, 4.24], [8.25, 0.66, 10.59], [4.97, 12.24, 2.83], [6.95, 0.74, 6.87], [3.81, 10.17, 7.73], [8.46, 13.19, 13.83], [14.57, 11.73, 7.9], [0.85, 4.57, 7.81], [2.74, 8.49, 1.67], [14.55, 2.71, 1.91], [12.84, 2.8, 3.54], [3.4, 6.54, 9.41], [4.59, 1.53, 3.91], [1.5, 14.44, 3.05], [9.94, 2.14, 5.22], [5.14, 8.76, 1.42], [7.03, 7.7, 5.61], [11.84, 3.52, 11.04], [9.94, 8.46, 0.91], [6.89, 4.28, 10.27], [0.07, 7.41, 9.83], [2.28, 1.13, 8.05], [5.86, 12.17, 11.4], [8.17, 4.76, 0.81], [6.45, 8.55, 10.45], [7.22, 11.51, 6.62], [4.73, 3.53, 7.59], [12.09, 11.33, 14.51], [7.11, 4.33, 4.77], [9.87, 11.5, 11.15], [10.77, 9.93, 9.59], [7.87, 1.01, 2.13], [10.5, 13.87, 8.0], [2.29, 13.1, 10.63], [12.89, 7.89, 13.21], [3.02, 2.96, 14.36], [8.31, 10.66, 3.24], [11.32, 11.76, 5.5], [3.48, 9.84, 12.49], [12.34, 5.22, 7.15], [13.1, 1.63, 7.26], [5.29, 10.99, 0.82], [10.84, 5.83, 3.35], [1.69, 11.76, 0.23], [6.96, 2.49, 13.4], [0.39, 14.16, 5.09], [14.12, 1.02, 0.35], [3.75, 13.37, 5.8], [4.82, 14.29, 0.04], [1.7, 5.77, 4.38], [1.99, 6.41, 12.99], [4.73, 7.02, 5.74], [9.35, 6.41, 8.83], [4.64, 5.24, 2.06], [10.23, 1.52, 14.08], [13.92, 10.64, 11.61], [11.91, 4.48, 0.1], [9.95, 6.89, 12.15], [5.75, 6.24, 13.37], [10.65, 13.79, 2.41], [14.05, 7.92, 2.23], [10.22, 8.4, 5.96], [4.38, 1.11, 11.13], [11.91, 10.38, 3.68]], "Sn": [[7.16, 1.78, 4.51], [6.53, 14.52, 12.52], [12.01, 6.97, 0.93], [12.65, 1.75, 12.76], [2.04, 11.54, 6.38], [4.19, 7.52, 11.67], [2.37, 12.06, 2.64], [7.56, 6.48, 11.45]]}}, "density": {"method": "The volume that VASP's r²SCAN+rVV10 gave after the learned potential's quench.", "known_error": "It was about 4% under the measured density in 32 chalcogenide glasses and films.", "g_per_cm3": 5.16}, "thermal_conductivity": {"method": "Calculated by the harmonic theory of Allen and Feldman, in r²SCAN+rVV10 without spin, by our plane-wave PAW DFT code. That relaxed the cell's atoms again at its volume, to 0.003 eV/Å, and found its force constants by perturbation theory, at 300 eV and Γ. They were interpolated to 4×4×4 wavevectors, with the long-ranged forces of the Born charges. A mode's diffusivity sums its couplings to the others by the heat flux, and we gave that sum's delta function a Gaussian's standard deviation of 0.33 meV, which is four spacings of the lower half of the modes. The modes have Bose–Einstein statistics, and the structure is frozen at every temperature. Anharmonicity, the long free paths of sound waves, any electrons' heat and a film's interfaces are left out.", "known_error": "It usually reads low, and it failed its check on changes. For about 35 chalcogenide glasses and films at room temperature, it gave a median of about 0.75 of the measured value, and 0.6 to 1.15 for eight in ten. Most bulk selenides read about 0.7, as did Ge₂Sb₂Te₅, the best-measured film, while one laboratory's films and two Te-rich glasses mostly read high. It followed the changes among bulk Ge–Ga–Se glasses, but among like tellurides it did worse than assuming none. Other temperatures are unchecked, and many such glasses soften or crystallise below 600 K.", "at_300_k_w_per_m_k": 0.175, "along_x_y_and_z_at_300_k_w_per_m_k": [0.173, 0.145, 0.207], "by_temperature_w_per_m_k": {"100 K": 0.157, "150 K": 0.168, "200 K": 0.172, "250 K": 0.174, "300 K": 0.175, "400 K": 0.177, "500 K": 0.177, "600 K": 0.177}}, "run_times": ["r²SCAN+rVV10 relaxation, perturbation theory with a field and Allen–Feldman sums in our DFT code (103 atoms): 1,277 s on 16 vCPUs (AMD EPYC)."]}